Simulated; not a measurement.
{"formula": "Ge4SiS6", "space_group": "Cc", "property": "Seebeck coefficient against doping and temperature", "of": {"carriers": "holes"}, "method": {"name": "Boltzmann equation at a constant relaxation time, on r²SCAN's bands with spin–orbit coupling and without rVV10", "program": "The DFT code and BoltzTraP2 26.3.1", "known_error": "In our only tests with gaps over 1 eV in r²SCAN, on three oxides and TiCoSb, whose gaps reach 2.2 eV, it fell short of all 14 measured coefficients, typically by a third. Our checks add no k-points between the lines that a note describes, so a value can occasionally be off by several times what they show, above all where many bands cross near an edge, as in a supercell."}, "notes": ["Each mass is that of one parabolic band with as many holes and the same conductivity or Seebeck coefficient.", "The values without an axis are for grains of all orientations side by side. In so low a symmetry the axes are the conductivity's principal ones, which are found anew at each doping and temperature.", "While one sign of carrier conducts, the coefficient depends on how the relaxation time changes with energy, and not on its length. The second set of values has scattering in proportion to the density of states, which in doped crystals missed measurements by more, nearly always falling short, and sometimes had the wrong sign.", "The highest power factor is sought among the dopings of 10¹⁷ to 10²¹ per cm³ that give the coefficient the carriers' own sign, and leave the Fermi level within 0.5 eV of the gap.", "Doping only moves the Fermi level in the static crystal's bands, which is crude at 10²¹ per cm³. Phonon drag and polarons are left out, and whether the crystal can be so doped or so heated isn't calculated.", "The remaining notes are on the crystal's structure and ground state.", "The gap in r²SCAN+rVV10 is typically 20 to 30% too narrow, by our tests."], "values": {"net_doping_per_cm3": [1e+18, 1e+19, 1e+20, 1e+21], "seebeck_coefficient_microvolt_per_K": {"300 K": [582, 385, 200, 54], "600 K": [672, 474, 279, 99], "900 K": [720, 522, 325, 138]}, "seebeck_coefficient_with_scattering_by_density_of_states_microvolt_per_K": {"300 K": [496, 301, 126, 27], "600 K": [606, 409, 217, 56], "900 K": [664, 466, 270, 90]}, "seebeck_coefficient_by_axis_microvolt_per_K": {"best conducting": {"300 K": [576, 380, 196, 53], "600 K": [667, 469, 273, 89], "900 K": [710, 512, 315, 124]}, "second": {"300 K": [573, 376, 187, 76], "600 K": [657, 459, 301, 111], "900 K": [734, 536, 338, 142]}, "third": {"300 K": [603, 407, 224, 26], "600 K": [696, 497, 263, 98], "900 K": [718, 520, 324, 150]}}, "conductivity_over_relaxation_time_1e18_per_ohm_m_s": {"300 K": [0.017, 0.17, 1.6, 10], "600 K": [0.012, 0.12, 1.2, 8.4], "900 K": [0.0089, 0.089, 0.87, 6.9]}, "conductivity_over_relaxation_time_by_axis_1e18_per_ohm_m_s": {"best conducting": {"300 K": [0.022, 0.21, 2.0, 12], "600 K": [0.014, 0.14, 1.4, 9.8], "900 K": [0.01, 0.1, 1.0, 7.6]}, "second": {"300 K": [0.018, 0.18, 1.6, 11], "600 K": [0.011, 0.11, 1.0, 9.0], "900 K": [0.0086, 0.086, 0.85, 7.2]}, "third": {"300 K": [0.013, 0.13, 1.2, 7.6], "600 K": [0.011, 0.11, 1.0, 6.5], "900 K": [0.0078, 0.078, 0.75, 5.8]}}, "undoped_seebeck_coefficient_microvolt_per_K": {"900 K": -359}, "undoped_seebeck_coefficient_with_scattering_by_density_of_states_microvolt_per_K": {"900 K": -430}, "undoped_seebeck_coefficient_by_axis_microvolt_per_K": {"best conducting": {"900 K": -657}, "second": {"900 K": -167}, "third": {"900 K": 175}}, "undoped_conductivity_over_relaxation_time_1e18_per_ohm_m_s": {"900 K": 0.0002}, "undoped_conductivity_over_relaxation_time_by_axis_1e18_per_ohm_m_s": {"best conducting": {"900 K": 0.00033}, "second": {"900 K": 0.00016}, "third": {"900 K": 0.00013}}, "undoped_carriers_of_each_sign_per_cm3": {"900 K": 7800000000000000.0}, "fermi_level_below_the_valence_band_top_eV": {"300 K": [-0.11, -0.05, 0.02, 0.14], "600 K": [-0.29, -0.17, -0.04, 0.12], "900 K": [-0.49, -0.31, -0.13, 0.08]}, "conductivity_mass_in_electron_masses": {"300 K": [1.6, 1.6, 1.8, 2.8], "600 K": [2.3, 2.4, 2.4, 3.3], "900 K": [3.2, 3.2, 3.3, 4.1]}, "seebeck_mass_in_electron_masses": {"300 K": [2.0, 2.0, 2.1, 1.8], "600 K": [2.0, 2.0, 2.0, 1.8], "900 K": [1.9, 1.9, 1.9, 1.8]}, "highest_power_factor_over_relaxation_time_1e10_W_per_m_K2_s": {"300 K": 6.8, "600 K": 12, "900 K": 14}, "doping_at_that_power_factor_per_cm3": {"300 K": 2e+20, "600 K": 3e+20, "900 K": 5e+20}, "seebeck_coefficient_at_that_power_factor_microvolt_per_K": {"300 K": 156, "600 K": 179, "900 K": 185}, "gap_of_these_bands_eV": 1.72}, "structure": {"cell": {"a": 13.762, "b": 6.585, "c": 12.298, "beta": 110.94}, "sites": [["Ge", "4a", 0, 0.0534, 0], ["Ge", "4a", 0.0424, 0.3742, 0.2851], ["Ge", "4a", 0.2261, 0.2797, 0.7194], ["Ge", "4a", 0.3701, 0.0943, 0.0613], ["Si", "4a", 0.3175, 0.2331, 0.2897], ["S", "4a", 0.0644, 0.2469, 0.4642], ["S", "4a", 0.2306, 0.2474, 0.11], ["S", "4a", 0.2505, 0.0004, 0.8622], ["S", "4a", 0.3068, 0.4968, 0.3863], ["S", "4a", 0.3717, 0.2288, 0.6609], ["S", "4a", 0.4812, 0.2301, 0.3225]], "relaxed_in": "r²SCAN+rVV10", "starting_structure": "a calculated one from the Alexandria database"}, "ground_state": {"method": "r²SCAN+rVV10", "program": "dft", "energy_above_hull_meV_per_atom": 123, "magnetic_order": "none"}, "notes_on_the_results": {"notes": ["The bands have a gap of 1.72 eV, against a gap of 1.74 eV without spin–orbit coupling.", "Within 0.3 eV of their top, the valence bands have maxima at a point near k = (0.57, 0, 0.28) (2 valleys, in one spin–orbit branch), at a point near k = (0.57, 0, 0.28) (2 valleys, in one spin–orbit branch, 0.02 eV lower) and at the zone-boundary point k = (1, 0, −0.5) (one valley, in one spin–orbit branch, 0.17 eV lower). Here k is in the reciprocal axes of the conventional cell. Valleys with a barrier of under 15 meV between them count as one. Where the coupling parts the spins, a valley that is named for a point may lie beside it. Where two bands cross, the interpolation can make the crossing look like a valley.", "The sums count the calculated bands' states within 1.2 eV of the band edges, with BoltzTraP2's limit on the Fermi function's argument (fd._FD_XMAX) set to 60. For the second set, our script finds the mean squared velocity at each energy in bins of 0.005 meV, on up to eight randomly shifted k-meshes.", "BoltzTraP2 interpolated the bands from 581 k-points that symmetry leaves distinct, and misses further points near the edges by about 1 meV. The crystal's lattice planes lie up to 11.5 Å apart, so each k-point near a band edge was put on a line of 12 across the zone, at right angles to those planes. As a check, the sums were repeated with lines of half as many, and with a Fourier series that is smoother from one line to the next, each time with other random shifts. That changes the given tables of Seebeck coefficients and conductivities by 2% or less, with a coefficient's size taken as at least 86 μV/K and at most 500.", "The undoped values hang on the gap, and the coefficient above all on the assumption that electrons and holes have the same relaxation time. At 900 K they hold only for a perfect crystal, since a real one's defects can outnumber so few carriers. At 300 and 600 K so few carriers cross the gap that they aren't given."]}, "run_times": {"this_property": ["r²SCAN single point, 2 runs (22 atoms): 8 s (24 k-points) and 10 s (81 k-points) on 16 vCPUs.", "r²SCAN single point with band energies (22 atoms, 24 k-points, bands at 65 k-points): 28 s on 16 vCPUs (AMD EPYC).", "r²SCAN single point with band energies, 2 runs (22 atoms, 24 k-points): 15 s (bands at 10 k-points) and 2.0 min (bands at 30 k-points) on 4 vCPUs.", "r²SCAN+SOC single point with band energies, 2 runs (22 atoms, 24 k-points): 48 s (bands at 25 k-points) and 2.5 min (bands at 134 k-points) on 16 vCPUs (AMD EPYC).", "r²SCAN+SOC single point with band energies (22 atoms, 24 k-points, bands at 108 k-points): 7 s on one H100 GPU.", "r²SCAN+SOC single point with band energies, 2 runs (22 atoms, 24 k-points, bands at 180 k-points): 7.0 to 9.8 min each on 16 vCPUs (Intel Xeon).", "BoltzTraP2, band interpolation and Boltzmann transport, 3 runs (22 atoms, 30 bands): from 27 s (488 irreducible k-points) to 39 s (581 irreducible k-points) on 4 vCPUs (Intel Xeon), summing to 94 s.", "BoltzTraP2, band interpolation and search for valleys (22 atoms, 30 bands, 227 irreducible k-points): 3 s on 4 vCPUs (Intel Xeon).", "Together these used 5.8 vCPU-hours and 7 s of an H100."]}}